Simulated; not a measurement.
{"formula": "LaMnCrO6", "space_group": "P-31c", "property": "dielectric response", "method": {"name": "r²SCAN+U (U = 1.7 eV on Mn and 1 eV on Cr) finite displacements for the vibrations and the Born charges, by forces and Berry phases, and HSE06 perturbation theory for the electronic permittivity, at 0 K, in its magnetic order", "program": "dft", "known_error": "In our tests of this method on magnetic insulators in which HSE06 gave a value, most of them with a U, the electronic permittivity was typically 5% from the measured one (12 crystals, whose mean errors reached 10%), and the static one typically 7% (15, many measured at room temperature, whose mean errors reached 21%)."}, "notes": ["Perturbation theory here doesn't take r²SCAN with spin, so the electronic permittivity is HSE06's, on the same structure.", "The indices and the reflectance, at normal incidence, hold well below the gap and above the vibrations, and the polarisability is by Clausius and Mossotti's relation. A single permittivity is a mean over directions, and the single index and the reflectance follow from the mean electronic permittivity. The principal indices are listed lowest first, and the birefringence is their spread.", "Tensors have x along a and y in the plane of a and b, and a Born tensor is that of the atom at its site's listed position, with a row for each direction of the field.", "The listed frequencies are harmonic, at Γ and transverse, with each degenerate set given once. Stability away from Γ wasn't calculated.", "The remaining notes are on the crystal's structure and ground state.", "In our tests on oxides, the gap in r²SCAN with a U missed measured ones by 0.5 eV on average, and was about as often too wide as too narrow.", "r²SCAN+U can choose the wrong magnetic order, or give one to a crystal that really has none."], "caution": "Some of these results are doubtful; see the notes after them.", "structure": {"cell": {"a": 4.962, "c": 10.302}, "sites": [["La", "2b", 0, 0, 0], ["Mn", "2c", "1/3", "2/3", 0.25], ["Cr", "2d", "2/3", "1/3", 0.25], ["O", "12i", 0.0031, 0.3865, 0.6477]], "relaxed_in": "r²SCAN+U (U = 1.7 eV on Mn and 1 eV on Cr)", "starting_structure": "a calculated one from the Open Quantum Materials Database"}, "values": {"static_permittivity": 28.9, "electronic_permittivity": 6.09, "ionic_permittivity": 22.8, "refractive_index": 2.47, "principal_refractive_indices": [2.168, 2.604, 2.604], "birefringence": 0.437, "reflectance_below_the_gap": 0.179, "electronic_polarisability_Å3_per_formula_unit": 16.5, "static_permittivity_tensor": [[32.0, 0, 0], [0, 32.0, 0], [0, 0, 22.9]], "electronic_permittivity_tensor": [[6.78, 0, 0], [0, 6.78, 0], [0, 0, 4.7]], "born_charges_e": [{"site": "La", "mean": 5.0, "tensor": [[4.38, -0.34, 0], [0.34, 4.38, 0], [0, 0, 6.24]]}, {"site": "Mn", "mean": 3.8, "tensor": [[4.89, 0, 0], [0, 4.89, 0], [0, 0, 1.63]]}, {"site": "Cr", "mean": 5.74, "tensor": [[6.7, 0, 0], [0, 6.7, 0], [0, 0, 3.82]]}, {"site": "O", "mean": -2.42, "tensor": [[-2.9, -0.96, -0.03], [-0.52, -2.42, -1.28], [0.3, -1.05, -1.95]]}], "infrared_active_frequencies_cm-1": [79, 108, 111, 204, 217, 262, 315, 346, 445, 480, 522, 534, 596, 607], "permittivity_that_each_adds": [1.71, 7.87, 4.18, 0.0, 0.43, 0.78, 0.03, 2.64, 2.64, 1.57, 0.29, 0.08, 0.0, 0.61], "other_optical_frequencies_cm-1": [87, 141, 175, 224, 234, 280, 306, 311, 347, 355, 462, 486, 530, 536, 619, 654, 656, 688, 708, 732], "highest_polar_longitudinal_frequency_cm-1": 741}, "ground_state": {"method": "r²SCAN+U", "program": "dft", "energy_above_hull_meV_per_atom": 67, "magnetic_order": "ferromagnetic"}, "notes_on_the_results": {"notes": ["Of the 22.8 that the ions add to the mean permittivity, 7.87 comes from the vibration at 108 cm⁻¹ (kinetic energy 60% La, 23% O and 10% Mn), 4.18 from that at 111 cm⁻¹ (46% La, 41% O and 13% Mn) and 2.64 from that at 445 cm⁻¹ (50% O and 48% Mn). The lowest vibration that adds 0.1 or more is at 79 cm⁻¹ (97% La), and adds 1.71. The polar vibrations' mean frequency, weighted by what each adds and taken over inverse squares, is 130 cm⁻¹.", "The lowest optical vibration's kinetic energy is 97% La, and the highest one's 65% O, 18% Cr and 16% Mn.", "Where the gap without exact exchange is narrow or closed, as it is here, HSE06's electronic permittivity can be far off.", "The structure's symmetry forbids piezoelectricity.", "For comparison, the crystal was relaxed again and calculated wholly in PBEsol, with a U of 2.8 eV on Cr and 3.9 eV on Mn. Its volume there is 1.1% smaller. Its gap on the k-mesh is then 0.45 eV. That gives a mean electronic permittivity of 8.69 and a static one of 31.4, with the lowest vibration at 79 cm⁻¹. That relaxation, and any run in PBEsol with phonons or Berry phases, count in this record's times, but not in its values."]}, "run_times": {"this_property": ["r²SCAN+U finite-difference Γ-point phonons with their ground state (18 atoms, 256 k-points, spin-polarised): 4.4 min on 16 vCPUs (AMD EPYC).", "r²SCAN+U single point with Berry-phase polarisation, 10 runs (18 atoms, 256 k-points, spin-polarised): 14 s to 2.6 min each on 16 vCPUs, summing to 16 min.", "HSE06 single point (18 atoms, 48 k-points, spin-polarised): 2.0 min on 16 vCPUs (Intel Xeon).", "HSE06 DFPT permittivity and Born charges with their ground state (18 atoms, 48 k-points, further k-points of its own for the field's response, spin-polarised): 5.8 min on 32 vCPUs (Intel Xeon).", "PBEsol+U single point, 9 runs (18 atoms, spin-polarised): from 7 s (32 k-points, light settings) to 43 s (256 k-points) on 4 vCPUs, summing to 2.1 min.", "PBEsol+U search for the lowest filling of the orbitals, 2 runs (18 atoms, 12 k-points, spin-polarised, light settings): 5 to 62 s each on 4 vCPUs (AMD EPYC).", "PBEsol+U relaxation (18 atoms, 108 k-points, spin-polarised, 6 steps): 24 s on 16 vCPUs (Intel Xeon).", "PBEsol+U single point with band energies, 2 runs (18 atoms, 256 k-points, spin-polarised): 14 s (bands at 74 k-points) and 16 s (bands at 33 k-points) on 16 vCPUs (Intel Xeon).", "PBEsol+U DFPT Γ-point phonons, permittivity and Born charges with their ground state (18 atoms, 256 k-points, further k-points of its own for the field's response, spin-polarised): 3.4 min on 16 vCPUs (Intel Xeon).", "Together these used 10 vCPU-hours."]}}